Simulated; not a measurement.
{"formula": "Cs2Rb3Br5", "space_group": "C2/m", "property": "point defect", "of": {"defect": "K on Rb's site", "site": ["Rb", "4i", 0.3864, 0, 0.6265]}, "method": {"name": "r²SCAN+rVV10 supercell at one k-point, searched from several starting structures in PBEsol, corrected for its size, and set against HSE06's band edges", "program": "VASP 6.6.1, with our DFT code for the band edges and the permittivity, and pydefect 0.10.1 for the correction"}, "notes": ["Charges from +2 to −2 were calculated, in a supercell of 50 atoms whose images lie 12.7 Å apart. There, at one mean-value k-point, away from Γ, VASP relaxed 16 defect structures with PBEsol, and then, with r²SCAN+rVV10, the best at each charge that the defect held. A relaxation stops, often at its first step in the second functional, once it is predicted to gain under 4 meV more in the first or 8 meV in the second, and that gain is counted. One that runs out of steps may have up to 50 meV left. The size correction (after Kumagai and Oba) uses a static permittivity of 4.7 to 5.9 by axis. Of two sites it is on the one that is lowest at a charge of 0, by 0.07 eV in PBEsol. Its other charges were started only there, and on another site its levels may differ.", "An electron that might trap itself beside it wasn't sought. Only the nearest neighbours are listed, so longer bonds may be left out.", "The remaining notes are on the crystal's structure and ground state.", "The gap of a halide in r²SCAN+rVV10 is typically 25 to 35% too narrow, by our tests."], "caution": "Some of these results are doubtful; see the notes after them.", "values": {"stable_charges": null, "transition_levels": null, "formation_energy_with_fermi_level_at_valence_band_top_eV": null, "formation_energy_with_fermi_level_in_mid_gap_eV": null}, "structure": {"cell": {"a": 17.857, "b": 4.737, "c": 12.73, "beta": 126.7}, "sites": [["Cs", "4i", 0.17, 0, 0.7689], ["Rb", "2a", 0, 0, 0], ["Rb", "4i", 0.3864, 0, 0.6265], ["Br", "2d", 0, 0.5, 0.5], ["Br", "4i", 0.2076, 0, 0.3034], ["Br", "4i", 0.4027, 0, 0.0834]], "relaxed_in": "r²SCAN+rVV10", "starting_structure": "a calculated one from the Alexandria database"}, "ground_state": {"method": "r²SCAN+rVV10", "program": "our DFT code", "energy_above_hull_meV_per_atom": 54, "magnetic_order": "none"}, "notes_on_the_results": {"notes": ["The band edges are HSE06's, by our DFT code, 5.2 eV apart. Aligned by the mean electrostatic potential, HSE06's valence-band top lies 0.46 eV below r²SCAN+rVV10's, and its conduction-band bottom 0.27 eV above r²SCAN+rVV10's, whose gap is 4.47 eV with the supercell's settings. Unless it is said below, a deep level stays put while those edges move, so its depth changes by that edge's shift.", "The defect's levels aren't settled, since at a charge of +2 the whole cell rearranged. Started from the same rearrangement, the perfect supercell gains nothing that matters in PBEsol, so the rearrangement is the defect's own, and reaches too far for this cell.", "The study goes on without counting those runs of the defect, so none of the numbers below is settled. That leaves no calculated state at a charge of +2, though one there may be stable. It may lie far lower, so any formation energy below may be far too high, and any charge beyond those that were calculated is a guess. As the Fermi level rises through the gap, the defect's charge goes from +1 to 0. (+1/0) lies 1.02 eV above the valence-band top and 4.17 eV below the conduction-band bottom: its hole traps itself on a pair of Br that were 4.37 Å apart. That comes from the closed shell's own orbital, counted from the band edge, which avoids the self-interaction that spreads such a carrier. This level moves with that edge, so HSE06's shift is no part of its depth. This study doesn't try the perfect crystal, which may trap a hole as deeply by itself.", "At a charge of 0, it has 5 Br at 3.18 to 3.31 Å, where Rb had 5 Br at 3.26 to 3.38 Å. At a charge of +1 the defect has the trapped hole. It is shared by two Br, which close from 4.37 to 3.00 Å and hold 48% of its orbital each.", "Formation energy, not settled: −0.06 eV with the Fermi level in mid-gap (−1.08 eV at the valence-band top and −0.06 eV at the conduction-band bottom), under the conditions of growth that favour the defect most, with chemical potentials, counted from the elements at 0 K, of −2.88 eV for K and −2.89 eV for Rb, in equilibrium with solid RbBr from the Materials Project and solid KBr from the Materials Project. Where the energy is below zero, the defect would form until it had moved the Fermi level. These energies put the crystal 54 meV per atom above its competing phases of other formulas, so it is taken as level with them, which narrows the chemical potentials' range or fixes them.", "At a charge of +1 the defect can capture an electron from the conduction-band bottom, which frees 4.17 eV. Its luminescence isn't settled, since its levels aren't, so these numbers are only for information. The atoms then move, by 13.6 amu^½ Å in mass-weighted distance, and give 1.66 eV to phonons, so the emission peaks at 2.51 eV. Of that relaxation, 0.32 eV is the correction for the cell's size, mostly for the ions' polarisation beyond it. The motion and its forces are only those within the cell. By the forces that set off that motion, the phonons' mean energy is 14 meV, and so the Huang–Rhys factor is 118. That makes the band 0.36 eV wide at half its height in the cold, and 0.70 eV at 300 K. The two states' parabolas cross 0.95 eV up, which is the classical barrier to capture without light. Any error in HSE06's gap passes into these energies.", "At a charge of +2 at least one starting structure didn't settle, or rearranged the whole cell, and is left out.", "These further numbers aren't settled. A state at a charge of +2 isn't counted, since the whole cell rearranged. If it is counted, then by r²SCAN+rVV10's own states, at +2, +1 and 0, without the trapped one, (+2/0) lies 0.33 eV above the valence-band top."], "on_the_method": {"known_error": "This sort of defect wasn't checked systematically, but donors' levels deeper than 0.1 eV were 0.4 eV from measured ones on average, and anion vacancies' 0.6 eV; formation energies were 0.5 eV off for Schottky and Frenkel pairs, nearly all in halides, and a like calculation of neutral oxygen vacancies was 0.8 eV off."}}, "run_times": {"this_property": ["Our DFT code, r²SCAN single point, 2 runs (10 atoms): 9 s (24 k-points) and 19 s (108 k-points) on 4 vCPUs (Intel Xeon).", "Our DFT code, r²SCAN single point with band energies (10 atoms, 24 k-points, bands at 74 k-points): 11 s on 16 vCPUs (Intel Xeon).", "Our DFT code, r²SCAN single point with band energies, 2 runs (10 atoms): 12 s (24 k-points, bands at 5 k-points) and 12 s (54 k-points, bands at 4 k-points) on 4 vCPUs (Intel Xeon).", "Our DFT code, HSE06 single point (10 atoms, 24 k-points): 62 s on 16 vCPUs (Intel Xeon).", "Our DFT code, r²SCAN DFPT Γ-point phonons, permittivity and Born charges with their ground state (10 atoms, 24 k-points, further k-points of its own for the field's response): 27 s on 16 vCPUs (Intel Xeon).", "pydefect, finite-size charge corrections, 21 runs: 2 to 3 s each on 4 vCPUs (AMD EPYC), summing to 48 s.", "Its runs, timed or not, include those on the perfect crystal, and any on an element, but not those behind its hull of competing phases."]}}